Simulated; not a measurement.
{"formula": "EuLuPd2", "space_group": "P4/mmm", "property": "Mössbauer parameters", "of": {"nucleus": "151Eu"}, "method": {"name": "r²SCAN", "program": "dft", "known_error": "In our tests its isomer shifts missed 26 measured ones by 1.3 mm/s on average, of a range of 14."}, "notes": ["The parameters are for atoms at rest. Velocities are for the γ ray of 21.54 keV. The coupling is eQVzz, for the ground level's tabulated quadrupole moment Q of +903 mb (Stone, IAEA, INDC(NDS)-0833, 2021).", "The isomer shift is against EuF₃, from the density at the nucleus by a straight line that is fitted to the measured shifts of 26 sites. It spreads the shifts of Eu(II) about half as widely again as they are measured. For Eu(III) it has held only in oxides and a fluoride. Beside Cl and Br, r²SCAN left that ion partly divalent, and its shift 4 mm/s too low. We haven't compared this nucleus's calculated couplings with measured ones.", "Spin–orbit coupling is left out, which can move the gradients at and beside Eu and Lu. In our tests it moved some heavy elements' by next to nothing, and Bi's in Bi₂Se₃ by over half.", "The gradients are those of the magnetic state, whose order, uneven filling of the orbitals or slight distortion can give a site a gradient or an asymmetry that the structure's symmetry forbids.", "In a metal, Eu that is really trivalent or of intermediate valence can come out too nearly divalent, with a shift that is several mm/s too low.", "The remaining notes are on the crystal's structure and ground state.", "r²SCAN puts Eu's filled 4f levels too high, which narrows the gap of a compound of divalent Eu or closes it, and its volume can be 5% too small.", "r²SCAN can choose the wrong magnetic order in a metal."], "structure": {"cell": {"a": 3.478, "c": 7.185}, "sites": [["Eu", "1a", 0, 0, 0], ["Lu", "1b", 0, 0, 0.5], ["Pd", "2h", 0.5, 0.5, 0.2853]], "relaxed_in": "r²SCAN", "starting_structure": "a calculated one from the Alexandria database"}, "values": {"sites": {"Eu": {"isomer_shift_mm_per_s": -5.6, "quadrupole_coupling_mm_per_s": -11.91, "Vzz_1e21_V_per_m2": -9.48, "asymmetry": 0, "Vzz_axis": "along c"}}}, "ground_state": {"method": "r²SCAN", "program": "dft", "energy_above_hull_meV_per_atom": 6, "magnetic_order": "ferromagnetic"}, "notes_on_the_results": {"notes": ["No hyperfine field is given, since in our tests at Eu and Gd its contact part was 3 to 8 times the whole measured field."]}, "run_times": {"this_property": ["r²SCAN single point with electric field gradients, 2 runs (4 atoms, spin-polarised): 34 s (4,536 k-points) and 75 s (11,264 k-points) on 16 vCPUs (AMD EPYC)."]}}